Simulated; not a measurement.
{"formula": "La3Pd8Cu", "space_group": "R3m", "property": "Bader charges", "method": {"name": "r²SCAN, with Bader's analysis of the density", "program": "our DFT code", "known_error": "In our tests on over 100 crystals, our DFT code's and VASP's mean charges of an element differed by 0.01 e in the median, and by about 0.3 e at most, in perchlorates, where our DFT code's match a calculation with all the electrons."}, "notes": ["Sites are numbered by element in the order of the structure's list, and are given only where an element's atoms differ by 0.05 e or more.", "A Bader charge is not an oxidation state: in a salt it's usually smaller, and in an alloy it also counts how the atoms share the space.", "Our own script averages the atoms' charges, and gives any maximum of the density on a bond between two like atoms of a non-metal or metalloid to those atoms.", "Electrons between the atoms, as in an electride, count as an atom's unless the density has a maximum there."], "values": {"mean_charges_e": {"La": 1.51, "Pd": -0.55, "Cu": -0.14}, "charges_of_unlike_sites_e": {"La1": 1.55, "La2": 1.5, "La3": 1.49, "Pd1": -0.45, "Pd2": -0.62, "Pd3": -0.55, "Pd4": -0.56}, "mean_basin_volumes_Å3": {"La": 20.6, "Pd": 18.9, "Cu": 17.3}}, "structure": {"cell": {"a": 5.447, "c": 26.866}, "sites": [["La", "3a", 0, 0, 0], ["La", "3a", 0, 0, 0.1317], ["La", "3a", 0, 0, 0.5271], ["Pd", "3a", 0, 0, 0.3216], ["Pd", "3a", 0, 0, 0.8222], ["Pd", "9b", 0.167, 0.833, 0.405], ["Pd", "9b", 0.1682, 0.8318, 0.9055], ["Cu", "3a", 0, 0, 0.6545]], "relaxed_in": "r²SCAN", "starting_structure": "a calculated one from the Alexandria database"}, "ground_state": {"method": "r²SCAN", "program": "our DFT code", "energy_above_hull_meV_per_atom": 81, "magnetic_order": "none"}, "run_times": {"this_property": ["Our DFT code, r²SCAN single point with Bader charges (12 atoms, 500 k-points): 1.9 min on 4 vCPUs (Intel Xeon)."]}}